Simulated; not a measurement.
{"formula": "GaAlP2S8", "space_group": "P222", "property": "Seebeck coefficient against doping and temperature", "of": {"carriers": "holes"}, "method": {"name": "Boltzmann equation at a constant relaxation time, on r²SCAN's bands with spin–orbit coupling and without rVV10", "program": "The DFT code and BoltzTraP2 26.3.1", "known_error": "In our only tests with gaps over 1 eV in r²SCAN, on three oxides and TiCoSb, whose gaps reach 2.2 eV, it fell short of all 14 measured coefficients, typically by a third. Our checks add no k-points between the lines that a note describes, so a value can occasionally be off by several times what they show, above all where many bands cross near an edge, as in a supercell."}, "notes": ["Each mass is that of one parabolic band with as many holes and the same conductivity or Seebeck coefficient.", "While one sign of carrier conducts, the coefficient depends on how the relaxation time changes with energy, and not on its length. The second set of values has scattering in proportion to the density of states, which in doped crystals missed measurements by more, nearly always falling short, and sometimes had the wrong sign.", "The highest power factor is sought among the dopings of 10¹⁷ to 10²¹ per cm³ that give the coefficient the carriers' own sign, and leave the Fermi level within 0.5 eV of the gap.", "Doping only moves the Fermi level in the static crystal's bands, which is crude at 10²¹ per cm³. Phonon drag and polarons are left out, and whether the crystal can be so doped or so heated isn't calculated.", "The remaining notes are on the crystal's structure and ground state.", "The gap in r²SCAN+rVV10 is typically 20 to 30% too narrow, by our tests."], "caution": "Some of these results are doubtful; see the notes after them.", "values": {"net_doping_per_cm3": [1e+18, 1e+19, 1e+20, 1e+21], "seebeck_coefficient_microvolt_per_K": {"300 K": [587, 390, 203, 68], "600 K": [685, 487, 292, 117], "900 K": [731, 533, 336, 146]}, "seebeck_coefficient_with_scattering_by_density_of_states_microvolt_per_K": {"300 K": [519, 322, 138, 31], "600 K": [620, 422, 229, 75], "900 K": [678, 480, 284, 109]}, "seebeck_coefficient_by_axis_microvolt_per_K": {"a": {"300 K": [603, 406, 220, 80], "600 K": [700, 502, 306, 123], "900 K": [738, 540, 342, 146]}, "b": {"300 K": [578, 381, 192, 33], "600 K": [666, 468, 273, 107], "900 K": [726, 528, 332, 156]}, "c": {"300 K": [536, 338, 142, -38], "600 K": [604, 405, 207, 28], "900 K": [659, 460, 264, 94]}}, "conductivity_over_relaxation_time_1e18_per_ohm_m_s": {"300 K": [0.013, 0.13, 1.2, 8.5], "600 K": [0.0097, 0.097, 0.94, 7.5], "900 K": [0.0078, 0.078, 0.76, 6.5]}, "conductivity_over_relaxation_time_by_axis_1e18_per_ohm_m_s": {"a": {"300 K": [0.024, 0.24, 2.4, 20], "600 K": [0.021, 0.21, 2.1, 18], "900 K": [0.018, 0.18, 1.7, 15]}, "b": {"300 K": [0.0084, 0.084, 0.78, 4.1], "600 K": [0.0055, 0.055, 0.52, 3.6], "900 K": [0.0042, 0.042, 0.41, 3.3]}, "c": {"300 K": [0.0064, 0.062, 0.52, 0.96], "600 K": [0.0027, 0.027, 0.24, 0.87], "900 K": [0.0015, 0.015, 0.14, 0.75]}}, "fermi_level_below_the_valence_band_top_eV": {"300 K": [-0.11, -0.05, 0.02, 0.13], "600 K": [-0.29, -0.17, -0.05, 0.11], "900 K": [-0.49, -0.31, -0.13, 0.08]}, "conductivity_mass_in_electron_masses": {"300 K": [2.2, 2.2, 2.3, 3.3], "600 K": [2.9, 2.9, 3.0, 3.7], "900 K": [3.6, 3.6, 3.7, 4.3]}, "seebeck_mass_in_electron_masses": {"300 K": [2.1, 2.1, 2.1, 2.3], "600 K": [2.2, 2.2, 2.2, 2.2], "900 K": [2.1, 2.1, 2.1, 2.0]}, "highest_power_factor_over_relaxation_time_1e10_W_per_m_K2_s": {"300 K": 5.5, "600 K": 12, "900 K": 15}, "doping_at_that_power_factor_per_cm3": {"300 K": 2e+20, "600 K": 5e+20, "900 K": 7e+20}, "seebeck_coefficient_at_that_power_factor_microvolt_per_K": {"300 K": 148, "600 K": 166, "900 K": 180}, "gap_of_these_bands_eV": 2.92}, "structure": {"cell": {"a": 5.649, "b": 5.728, "c": 9.343}, "sites": [["Ga", "1a", 0, 0, 0], ["Al", "1f", 0.5, 0, 0.5], ["P", "1c", 0, 0.5, 0], ["P", "1d", 0, 0, 0.5], ["S", "4u", 0.2128, 0.2781, 0.1168], ["S", "4u", 0.2252, 0.2051, 0.6199]], "relaxed_in": "r²SCAN+rVV10", "starting_structure": "a calculated one, made by putting other elements into a structure from the Materials Project or the Crystallography Open Database and relaxing it with the learned potential PET-OMat"}, "ground_state": {"method": "r²SCAN+rVV10", "program": "dft", "energy_above_hull_meV_per_atom": 38, "magnetic_order": "none"}, "notes_on_the_results": {"notes": ["The bands have a gap of 2.92 eV, against a gap of 2.92 eV without spin–orbit coupling.", "Within 0.3 eV of their top, the valence bands have maxima at the zone-boundary point k = (0.5, 0, 0) (one valley) and at the zone-boundary point k = (0, 0.5, 0) (one valley, 0.20 eV lower). Here k is in the reciprocal axes of the conventional cell. Valleys with a barrier of under 15 meV between them count as one. Where two bands cross, the interpolation can make the crossing look like a valley.", "The sums count the calculated bands' states within 1.2 eV of the band edges, with BoltzTraP2's limit on the Fermi function's argument (fd._FD_XMAX) set to 60. For the second set, our script finds the mean squared velocity at each energy in bins of 0.005 meV, on up to eight randomly shifted k-meshes.", "BoltzTraP2 interpolated the bands from 375 k-points that symmetry leaves distinct, and misses further points near the edges by about 1 meV. The crystal's lattice planes lie up to 9.3 Å apart, so each k-point near a band edge was put on a line of 12 across the zone, at right angles to those planes. As a check, the sums were repeated with lines of half as many, and with a Fourier series that is smoother from one line to the next, each time with other random shifts. That changes the given tables of Seebeck coefficients and conductivities by 1% or less, with a coefficient's size taken as at least 86 μV/K and at most 500.", "The values without an axis are for grains of all orientations side by side. It can conduct under 5% as well along c as it does at best, so the coefficient there is of little use.", "The remaining notes are on the crystal's structure and ground state.", "The crystal's relaxation moved far from the starting structure."]}, "run_times": {"this_property": ["r²SCAN single point, 2 runs (12 atoms): 11 s (36 k-points) and 16 s (120 k-points) on 4 vCPUs (AMD EPYC).", "r²SCAN single point with band energies (12 atoms, 36 k-points, bands at 74 k-points): 11 s on 16 vCPUs (AMD EPYC).", "r²SCAN single point with band energies (12 atoms, 36 k-points, bands at 18 k-points): 13 s on 4 vCPUs (AMD EPYC).", "r²SCAN+SOC single point with band energies, 3 runs (12 atoms, 36 k-points): from 11 s (bands at 9 k-points) to 31 s (bands at 143 k-points) on 16 vCPUs (AMD EPYC), summing to 60 s.", "r²SCAN+SOC single point with band energies (12 atoms, 36 k-points, bands at 235 k-points): 3.1 min on 16 vCPUs (Intel Xeon).", "BoltzTraP2, band interpolation and Boltzmann transport, 3 runs (12 atoms, 26 bands): from 32 s (211 irreducible k-points) to 37 s (375 irreducible k-points) on 4 vCPUs (AMD EPYC), summing to 1.7 min.", "BoltzTraP2, band interpolation and search for valleys (12 atoms, 26 bands, 146 irreducible k-points): 3 s on 4 vCPUs (AMD EPYC).", "Together these used 78 vCPU-minutes."]}}